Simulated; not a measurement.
{"formula": "SrCr2(SeO3)4", "space_group": "P2/m", "property": "orbital make-up of the electronic states", "method": {"name": "r²SCAN+U (U = 1 eV on Cr), with Löwdin's projections of the states", "program": "our DFT code", "known_error": "In our tests on eleven compounds of Cr to Ni, VASP's U, which acts on other orbitals than our DFT code's, gave the d states 1 to 9 points more of the valence edge, in one made the lowest empty state another band's, and moved the d states' centre up by up to 0.4 eV and the anion's p down by up to 0.6 in the five where those were compared, while another choice of orbitals often changes a share by 10 to 60% of itself."}, "notes": ["Our DFT code projects the states on free atoms' orbitals, made orthogonal by Löwdin's method, and our own script averages over energy, so counts and shares are approximate.", "A shell's centre is the mean energy of the middle 80% of its filled states, over all its element's atoms, and its marks are the means around their 10% and 90% points. Its count includes its share of the bonds, so a formally empty shell has one too.", "What a shell has below the lowest energy that is counted, as in the 2s bands of N, O and F, is left out, so its count can be short.", "Energies are from the valence-band top, and states are counted down to −12 eV. A shell may have gaps between its marks, so its centre is a mean and needn't be a level. Weight in a distant band can pull a mark far out, and the centre too.", "The U lowers the filled states of the shell that it acts on and raises the empty ones, so these figures depend on its size.", "The shares of the highest filled and the lowest empty state are means over any states that are degenerate with them. Those within 0.3 eV can differ, since a flatter band nearby can outweigh that state.", "The rest of the states lies in shells that aren't named, such as most elements' outer s, or in no orbital, as between the atoms. Most metals' empty p shells aren't projected on, so their neighbours' counts and shares take in part of that weight.", "The empty d shell of Sr is projected on for the shares, and not for the counts.", "The d shell of Sr is wide enough to take in part of the neighbours' states, so its weight in the filled states can be too high.", "These states are calculated without spin–orbit coupling, which would split Se 4p.", "The remaining notes are on the crystal's structure and ground state.", "In our tests on oxides, the gap in r²SCAN with a U missed measured ones by 0.5 eV on average, and was about as often too wide as too narrow.", "r²SCAN+U can choose the wrong magnetic order, or give one to a crystal that really has none."], "caution": "The crystal's structure or ground state is in some doubt; see the notes after the results.", "values": {"filled_shells": {"Cr 3d": {"electrons_per_atom": 4.1, "centre_eV": -2.08, "lower_mark_eV": -5.6, "upper_mark_eV": -0.1}, "Se 4p": {"electrons_per_atom": 2.1, "centre_eV": -5.23, "lower_mark_eV": -6.7, "upper_mark_eV": -1.5}, "O 2p": {"electrons_per_atom": 4.9, "centre_eV": -3.22, "lower_mark_eV": -6.7, "upper_mark_eV": -1.1}}, "shares_within_0.3_eV_of_the_valence_band_top_percent": {"Cr 3d": 51, "O 2p": 44, "Se 4p": 2, "the rest": 3}, "shares_within_0.3_eV_of_the_conduction_band_bottom_percent": {"Cr 3d": 58, "O 2p": 14, "Se 4p": 13, "Sr 4d": 1, "the rest": 14}, "shares_of_the_highest_filled_state_percent": {"Cr 3d": 50, "O 2p": 46, "Se 4p": 1, "the rest": 3}, "shares_of_the_lowest_empty_state_percent": {"Cr 3d": 56, "O 2p": 14, "Se 4p": 14, "Sr 4d": 1, "the rest": 16}}, "structure": {"cell": {"a": 7.035, "b": 5.348, "c": 7.095, "beta": 91.46}, "sites": [["Sr", "1a", 0, 0, 0], ["Cr", "1c", 0, 0, 0.5], ["Cr", "1e", 0.5, 0.5, 0], ["Se", "2m", 0.4139, 0, 0.7778], ["Se", "2n", 0.2095, 0.5, 0.3951], ["O", "2m", 0.2705, 0, 0.5836], ["O", "2n", 0.4002, 0.5, 0.2577], ["O", "4o", 0.0726, 0.2555, 0.3087], ["O", "4o", 0.3184, 0.236, 0.912]], "relaxed_in": "r²SCAN+U (U = 1 eV on Cr)", "starting_structure": "a guess, made by putting other elements into another crystal's structure, and relaxing or resizing it with learned potentials"}, "ground_state": {"method": "r²SCAN+U", "program": "our DFT code", "energy_above_hull_meV_per_atom": 0, "magnetic_order": "antiferromagnetic"}, "notes_on_the_results": {"notes": ["The remaining notes are on the crystal's structure and ground state.", "In rougher runs, whose k-points may differ, another magnetic order lies only 1.8 meV per Cr above the one that is given, and has a gap in r²SCAN+U that is about 0.4 eV narrower."]}, "run_times": {"this_property": ["Our DFT code, r²SCAN+U single point with density of states, 2 runs (38 atoms, 4×4×4 k-mesh, 8×8×8 k-mesh for the density of states, spin-polarised): 5.9 to 6.3 min each on 16 vCPUs (AMD EPYC).", "Of these, the runs added for the analysis of the shells (methods run: r²SCAN+U) used 94 vCPU-minutes.", "Of these, the runs added for the analysis of the band edges (methods run: r²SCAN+U) used 1.7 vCPU-hours.", "A calculation may also rest on runs that weren't added for it."]}}